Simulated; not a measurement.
{"formula": "LiMgN", "space_group": "Pnma", "property": "refractive index and optical absorption", "method": {"name": "r²SCAN by independent particles, moved to HSE06's gap, without excitons, local fields, phonons or spin–orbit coupling", "program": "dft", "known_error": "In our tests on 54 crystals with direct gaps over 1.2 eV, it missed the refractive index measured below the gap by 3% on average, while Abbe numbers were about a quarter too high, and absorption near the edge was often only half the measured."}, "notes": ["The onsets share the error of HSE06's gap. In our tests on 150 semiconductors to which it gave 1 to 4 eV, HSE06 missed the measured gap by 0.3 eV on average, and was up to about 1 eV too narrow in ionic ones.", "The remaining notes are on the crystal's structure and ground state.", "The gap in r²SCAN is typically 20 to 30% too narrow, by our tests."], "values": {"refractive_index_at_long_wavelengths": 2.08, "electronic_permittivity": 4.32, "refractive_index_at_589_nm": 2.16, "refractive_index_at_589_nm_by_polarisation": {"along a": 2.19, "along b": 2.13, "along c": 2.15}, "birefringence_at_long_wavelengths": 0.05, "birefringence_at_589_nm": 0.059, "abbe_number": 18, "onset_of_direct_absorption_at_1_per_μm_eV": 3.58, "onset_above_band_gap_eV": 0.11, "onset_of_direct_absorption_at_10_per_μm_eV": 4.25, "direct_absorption_at_589_nm_per_μm": 0, "efficiency_of_an_ideal_solar_cell_0.5_μm_thick_by_direct_absorption_percent": 1.0}, "structure": {"cell": {"a": 7.13, "b": 3.482, "c": 4.983}, "sites": [["Li", "4c", 0.0968, 0.25, 0.0271], ["Mg", "4c", 0.1437, 0.25, 0.5198], ["N", "4c", 0.3796, 0.25, 0.7691]], "relaxed_in": "r²SCAN", "starting_structure": "a calculated one from the Materials Project"}, "ground_state": {"method": "r²SCAN", "program": "dft", "energy_above_hull_meV_per_atom": 0, "magnetic_order": "none"}, "notes_on_the_results": {"notes": ["Every transition is moved up by 0.52 eV, which makes the least direct gap 3.48 eV, as in HSE06. That is also its band gap.", "The transition across r²SCAN's least direct gap, at Γ, is forbidden or nearly so: its Kane energy 2|p|²/m is under 0.01 eV. The first transition at that point whose mean Kane energy is 1 eV or more lies 0.10 eV higher.", "Some polarisation reaches 1 per μm at 3.53 eV, and at 3.61 eV all of them do, a spread of 0.08 eV. By axis, it is first reached at 3.61 eV along a, 3.53 eV along b and 3.61 eV along c.", "Up to 10 eV, the mean ε₂, smoothed, has a peak of 7.0 at 6.0 eV."]}, "run_times": {"this_property": ["HSE06 single point with band energies (12 atoms, 108 k-points, bands at 4 k-points): 11 s on 16 vCPUs (AMD EPYC).", "r²SCAN single point with independent-particle optics, 2 runs (12 atoms, 120 k-points): 8 s (1 k-point for the optics, 18 empty bands) and 94 s (31 empty bands) on 4 vCPUs (AMD EPYC).", "Together these used 9.7 vCPU-minutes."]}}